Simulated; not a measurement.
{"formula": "Ra2La2NiW2O12", "space_group": "R-3m", "property": "magnetic ground state among collinear orders", "method": {"name": "r²SCAN+U (U = 2.4 eV on Ni and 3 eV on W)", "program": "dft", "known_error": "On oxides and halides with a U in our tests, it told rightly whether a magnet has a net moment or is an antiferromagnet in 158 of 184, missed measured ordered moments by 0.3 μB on average, and gave an order to 10 of 11 that really have none."}, "notes": ["The moments are spins alone, and a site's is that within a sphere whose radius is about 0.4 of its atom's shortest bond.", "A label such as O1 counts that element's sites, in the structure's order.", "The values with spin–orbit coupling rest on a further run, with no atom moved and the spins started along c. All the others leave it out.", "Nearly all the compounds of Ra from which the hull is built are copies of like elements' compounds, so a missing competing phase is likelier than usual.", "In our tests on oxides of divalent Mn or Ni, the gap in r²SCAN with a U was mostly too narrow, by up to 1.8 eV."], "caution": "Some of these results are doubtful; see the notes after them.", "structure": {"cell": {"a": 5.694, "c": 27.953}, "sites": [["Ra", "6c", 0, 0, 0.1327], ["La", "6c", 0, 0, 0.2948], ["Ni", "3a", 0, 0, 0], ["W", "6c", 0, 0, 0.4166], ["O", "18h", 0.1546, 0.8454, 0.6294], ["O", "18h", 0.1641, 0.8359, 0.4485]], "relaxed_in": "r²SCAN+U (U = 2.4 eV on Ni and 3 eV on W)", "starting_structure": "a guess, made by putting other elements into another crystal's structure, with its cell estimated from like compounds, by learned potentials and a fit to DFT's volumes"}, "values": {"magnetic_order": "ferromagnetic", "kind_of_order_is_decided_in_this_method": false, "net_moment_μB_per_formula_unit": 2.0, "magnetisation_T": 0.089, "site_moments_μB": {"Ni": 1.7, "O1": 0.03}, "with_spin_orbit": {"sizes_of_spin_moments_μB": {"Ni": 1.7}, "net_spin_moment_μB_per_formula_unit": 2.0}, "without_it_on_the_same_k_points": {"sizes_of_spin_moments_μB": {"Ni": 1.7}, "net_spin_moment_μB_per_formula_unit": 2.0}, "list_of_orders": [{"order": "parallel spins", "energy_meV_per_magnetic_atom": 0}, {"order": "spins opposed in none of the Ni–Ni pairs at 5.69 Å and all at 9.88 Å", "energy_meV_per_magnetic_atom": 0.0}, {"order": "spins opposed in 2/3 of the Ni–Ni pairs at 5.69 Å and 2/3 at 9.88 Å", "energy_meV_per_magnetic_atom": 0.0}, {"order": "spins opposed in 2/3 of the Ni–Ni pairs at 5.69 Å and 1/3 at 9.88 Å", "energy_meV_per_magnetic_atom": 0.1}]}, "ground_state": {"method": "r²SCAN+U", "program": "dft", "energy_above_hull_meV_per_atom": 20}, "notes_on_the_results": {"notes": ["By their coarse meshes of k-points, the list's energies can be several meV off.", "The lowest orders that were compared lie within 1 meV per magnetic atom of each other, so in this method the crystal would order only below about 10 K, if at all, unless other pairs of spins couple more strongly.", "The magnetic order is undecided, since the lowest states are too close to rank with confidence. One of them has opposed spins and no net moment, and the values are for another.", "This is the lowest state found from five collinear starts. The list's distances and energies, per Ni, are from rougher runs with fewer k-points, on the structure relaxed from parallel spins. With the full k-points, and relaxed only where that promised a gain, the best other state lies within 0.1 meV per Ni of it. The list leaves out the state without moments, which lies at +2595."]}}